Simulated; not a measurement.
{"formula": "K2LiPaO4", "space_group": "P2/m", "property": "orbital make-up of the electronic states", "method": {"name": "r²SCAN, with Löwdin's projections of the states", "program": "our DFT code", "known_error": "In our tests on 61 crystals, our DFT code and VASP agreed within 0.05 eV on a centre and 1 point on a share nine times in ten, but another choice of orbitals often changes a share by 10 to 60% of itself, and typically moves a centre by 0.1 eV, or by 0.3 for an early metal's d and 0.7 for a metal's p."}, "notes": ["Our DFT code projects the states on free atoms' orbitals, made orthogonal by Löwdin's method, and our own script averages over energy, so counts and shares are approximate.", "A shell's centre is the mean energy of the middle 80% of its filled states, over all its element's atoms, and its marks are the means around their 10% and 90% points. Its count includes its share of the bonds, so a formally empty shell has one too.", "What a shell has below the lowest energy that is counted, as in the 2s bands of N, O and F, is left out, so its count can be short.", "Energies are from the valence-band top, and states are counted down to −12 eV, or −17 for K 3p. A shell may have gaps between its marks, so its centre is a mean and needn't be a level. Weight in a distant band can pull a mark far out, and the centre too.", "In reality the 5f states of Pa are much changed by spin–orbit coupling and by correlation, which are left out, so their figures are only a rough guide.", "The shares of the highest filled and the lowest empty state are means over any states that are degenerate with them. Those within 0.3 eV can differ, since a flatter band nearby can outweigh that state.", "The rest of the states lies in shells that aren't named, such as most elements' outer s, or in no orbital, as between the atoms. Most metals' empty p shells aren't projected on, so their neighbours' counts and shares take in part of that weight.", "The d shell of Pa is wide enough to take in part of the neighbours' states, so its weight in the filled states can be too high.", "The remaining notes are on the crystal's structure and ground state.", "Few compounds of Pa have been made, so a missing competing phase is likelier than usual.", "Where empty 5f levels set the gap, that in r²SCAN can be far narrower than a hybrid functional's, and we haven't tested it against measurement.", "With spin–orbit coupling a gap in r²SCAN is usually too narrow, so it needn't be nearer the real one than the gap without."], "structure": {"cell": {"a": 5.531, "b": 3.605, "c": 6.41, "beta": 105.63}, "sites": [["K", "1a", 0, 0, 0], ["K", "1e", 0.5, 0.5, 0], ["Li", "1f", 0, 0.5, 0.5], ["Pa", "1g", 0.5, 0, 0.5], ["O", "2m", 0.2737, 0, 0.7032], ["O", "2n", 0.2759, 0.5, 0.3234]], "relaxed_in": "r²SCAN", "starting_structure": "a calculated one from the Alexandria database"}, "values": {"filled_shells": {"K 3p": {"electrons_per_atom": 5.9, "centre_eV": -12.76, "lower_mark_eV": -13.5, "upper_mark_eV": -12.2}, "Pa 6d": {"electrons_per_atom": 1.7, "centre_eV": -2.75, "lower_mark_eV": -3.4, "upper_mark_eV": -1.5}, "Pa 5f": {"electrons_per_atom": 1.6, "centre_eV": -1.44, "lower_mark_eV": -2.4, "upper_mark_eV": -0.3}, "O 2p": {"electrons_per_atom": 4.8, "centre_eV": -1.82, "lower_mark_eV": -3.1, "upper_mark_eV": -0.7}}, "shares_within_0.3_eV_of_the_valence_band_top_percent": {"O 2p": 76, "Pa 5f": 13, "the rest": 11}, "shares_within_0.3_eV_of_the_conduction_band_bottom_percent": {"Pa 5f": 97, "O 2p": 1, "the rest": 2}, "shares_of_the_highest_filled_state_percent": {"O 2p": 77, "Pa 5f": 13, "the rest": 11}, "shares_of_the_lowest_empty_state_percent": {"Pa 5f": 95, "O 2p": 1, "the rest": 4}}, "ground_state": {"method": "r²SCAN", "program": "our DFT code", "energy_above_hull_meV_per_atom": 64, "magnetic_order": "none"}, "notes_on_the_results": {"notes": ["The highest energy at which K 3p holds most of the states is −12.03 eV, and the next band begins 8.30 eV above that."]}, "run_times": {"this_property": ["Our DFT code, r²SCAN single point with density of states (8 atoms, 140 k-points, 1,485-point k-mesh for the density of states): 14 s on 16 vCPUs (Intel Xeon)."]}}